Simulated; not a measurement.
{"material": "amorphous Si₄₉Se₅₁", "nominal_atomic_percent": {"Se": 51.0, "Si": 49.0}, "how_its_cells_were_made": "A learned potential (a NEP) cooled 6 melts of about 100 atoms (starting temperature 1200 K) at 0.7 K/ps, under 0.3 GPa, and another, PET-MAD, annealed them. VASP, in r²SCAN+rVV10 without spin, then relaxed each glass's atoms and volume at 0 K. The melts were cooled under a load, which was chosen to bring six trial glasses near their measured densities. So fast a quench leaves more disorder than a real glass has, and the composition may really crystallise or unmix.", "cell": "Number 5 of 6. One cell's values scatter about the glass's.", "atoms_in_the_cell": {"Se": 51, "Si": 49}, "structure": {"method": "A learned potential's quench, last relaxed in r²SCAN+rVV10 by our DFT code.", "cubic_cell_side_angstrom": 13.955, "positions_angstrom": {"Se": [[11.94, 6.23, 2.1], [3.75, 9.49, 6.3], [11.39, 2.91, 0.3], [7.7, 2.94, 5.99], [5.39, 12.93, 0.36], [7.85, 1.69, 13.4], [13.92, 5.66, 10.84], [12.72, 10.49, 4.25], [1.67, 4.37, 7.55], [0.06, 3.86, 3.98], [5.78, 9.69, 12.06], [5.41, 7.89, 1.15], [5.78, 13.21, 6.02], [1.29, 10.83, 1.43], [4.26, 4.06, 4.2], [3.85, 2.99, 0.14], [3.58, 4.79, 11.04], [0.27, 10.42, 7.67], [10.63, 2.85, 3.98], [2.84, 1.49, 6.02], [10.45, 13.07, 2.83], [5.09, 4.63, 7.64], [0.58, 2.25, 12.1], [13.54, 0.67, 2.69], [10.03, 7.51, 5.06], [6.95, 13.06, 11.08], [6.35, 7.03, 4.79], [12.04, 5.19, 7.41], [6.42, 10.48, 8.54], [10.24, 10.69, 6.99], [2.69, 7.54, 9.14], [0.41, 7.19, 5.49], [1.87, 6.27, 1.99], [7.28, 1.0, 3.02], [7.55, 2.8, 9.68], [7.19, 6.79, 9.87], [1.92, 12.46, 4.85], [3.53, 0.88, 10.84], [9.78, 9.21, 2.23], [2.19, 8.08, 12.75], [1.88, 11.78, 11.98], [3.33, 12.37, 8.4], [10.95, 6.84, 10.55], [12.52, 13.47, 13.33], [11.18, 3.01, 10.48], [10.08, 13.87, 8.68], [2.14, 0.01, 0.6], [12.97, 0.8, 6.27], [12.81, 10.15, 11.51], [8.99, 5.39, 13.74], [13.83, 13.53, 9.74]], "Si": [[4.88, 12.22, 2.5], [13.28, 9.14, 6.0], [9.15, 12.49, 1.03], [10.82, 3.49, 8.26], [3.46, 3.66, 6.34], [7.05, 8.99, 13.86], [7.36, 10.79, 10.69], [13.86, 9.41, 2.61], [9.48, 1.58, 5.47], [13.61, 12.25, 11.67], [5.31, 0.06, 3.95], [9.44, 1.57, 10.18], [5.57, 8.64, 3.32], [8.36, 6.34, 7.97], [13.4, 5.45, 13.05], [10.64, 10.48, 12.25], [11.13, 8.58, 6.78], [13.64, 3.29, 13.95], [6.58, 10.76, 3.22], [3.37, 9.11, 4.06], [10.98, 1.41, 7.2], [2.82, 11.19, 3.13], [8.79, 13.55, 4.32], [12.69, 8.16, 1.02], [8.52, 3.93, 7.93], [0.65, 7.11, 0.18], [12.72, 2.01, 4.33], [1.41, 7.89, 3.55], [8.89, 7.62, 13.17], [3.78, 1.82, 3.95], [2.57, 1.5, 12.86], [0.58, 2.67, 2.09], [8.94, 7.91, 10.88], [7.37, 0.0, 0.86], [8.01, 7.84, 6.14], [7.4, 11.79, 5.17], [3.29, 5.35, 8.85], [7.99, 10.17, 6.86], [8.81, 0.16, 11.93], [9.47, 10.09, 10.3], [8.07, 10.48, 1.44], [2.08, 13.15, 10.17], [10.66, 6.84, 8.31], [2.72, 1.89, 1.83], [2.23, 11.16, 6.75], [10.39, 12.67, 13.0], [11.25, 5.2, 0.12], [2.07, 6.53, 11.1], [10.64, 8.93, 0.09]]}}, "density": {"method": "The volume that VASP's r²SCAN+rVV10 gave after the learned potential's quench.", "known_error": "It was about 4% under the measured density in 32 chalcogenide glasses and films.", "g_per_cm3": 3.3}, "thermal_conductivity": {"method": "Calculated by the harmonic theory of Allen and Feldman, in r²SCAN+rVV10 without spin, by our plane-wave PAW DFT code. That relaxed the cell's atoms again at its volume, to 0.003 eV/Å, and found its force constants by perturbation theory, at 300 eV and Γ. They were interpolated to 4×4×4 wavevectors, with the long-ranged forces of the Born charges. A mode's diffusivity sums its couplings to the others by the heat flux, and we gave that sum's delta function a Gaussian's standard deviation of 0.62 meV, which is four spacings of the lower half of the modes. The modes have Bose–Einstein statistics, and the structure is frozen at every temperature. Anharmonicity, the long free paths of sound waves, any electrons' heat and a film's interfaces are left out.", "known_error": "It usually reads low, and it failed its check on changes. For about 35 chalcogenide glasses and films at room temperature, it gave a median of about 0.75 of the measured value, and 0.6 to 1.15 for eight in ten. Most bulk selenides read about 0.7, as did Ge₂Sb₂Te₅, the best-measured film, while one laboratory's films and two Te-rich glasses mostly read high. It followed the changes among bulk Ge–Ga–Se glasses, but among like tellurides it did worse than assuming none. Other temperatures are unchecked, and many such glasses soften or crystallise below 600 K.", "at_300_k_w_per_m_k": 0.217, "along_x_y_and_z_at_300_k_w_per_m_k": [0.165, 0.22, 0.265], "by_temperature_w_per_m_k": {"100 K": 0.162, "150 K": 0.187, "200 K": 0.202, "250 K": 0.211, "300 K": 0.217, "400 K": 0.223, "500 K": 0.226, "600 K": 0.228}}, "dielectric_response": {"method": "Perturbation theory in r²SCAN+rVV10 by our DFT code, on one shifted k-point, with the ions' part from the harmonic modes at Γ. One soft mode can dominate that part in a cell.", "known_error": "These weren't checked against measurements, and defect levels in a quenched cell's gap can inflate them. In 99 chalcogenide cells the electronic constant was a median 6% above that of a method in VASP, and the static one 9%.", "electronic_dielectric_constant": 6.23, "static_dielectric_constant": 7.58, "mean_born_charges_e": {"Se": -1.24, "Si": 1.29}}, "run_times": ["r²SCAN+rVV10 relaxation, perturbation theory with a field and Allen–Feldman sums in our DFT code (100 atoms): 603 s on 16 vCPUs (AMD EPYC)."]}